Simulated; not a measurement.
{"formula": "BaMnO2At", "space_group": "Cmcm", "property": "effective masses", "method": {"name": "r²SCAN+U+rVV10 without spin–orbit coupling or phonons, as the bare bands' conductivity masses, averaged over each edge's carriers at 300 K", "program": "The DFT code and BoltzTraP2 26.3.1", "known_error": "We have no test on magnets, whose masses depend strongly on the functional and the U."}, "notes": ["A carrier's mass is the harmonic mean over directions.", "The distance to the next band is the least at one k-point, among the states within 0.1 eV of the edge.", "Spin–orbit coupling on its heavy atoms can change the masses markedly.", "The moments are held in their order, which a real crystal may have lost at 300 K. Another order, even of nearly the same energy, can halve or double a heavy mass.", "These masses can depend strongly on the U, and with the same U two codes differed by a quarter in one of our tests. Real carriers in such a crystal may hop as small polarons, which are left out.", "Coordinates of k are in the reciprocal axes of the conventional cell.", "The remaining notes are on the crystal's structure and ground state.", "Nearly all the compounds of At from which the hull is built are copies of like elements' compounds, so a missing competing phase is likelier than usual.", "Spin–orbit coupling, left out unless a result names it, is strong in At. In our r²SCAN tests it raised four astatides' formation energies by 0.2 eV per At atom, lowered KAtF₄'s by as much, and narrowed the astatides' gaps by up to 0.9 eV.", "In our tests on oxides, the gap in r²SCAN with a U missed measured ones by 0.5 eV on average, and was about as often too wide as too narrow.", "With spin–orbit coupling a gap in r²SCAN+U+rVV10 is usually too narrow, so it needn't be nearer the real one than the gap without.", "r²SCAN+U+rVV10 can choose the wrong magnetic order, or give one to a crystal that really has none."], "caution": "Some of these results are doubtful; see the notes after them.", "values": {"electron_mass_mₑ": 2.6, "electron_masses_by_direction_mₑ": {"along c": 1.0, "along a": 7.7, "along b": 48}, "electron_density_of_states_mass_mₑ": 6.1, "effective_density_of_conduction_states_at_300_K_per_cm3": 3.8e+20, "conduction_bottom_at": "near k = (0.37, 0, 0.5)", "distance_to_the_next_conduction_band_of_its_spin_eV": 0.47, "hole_mass_mₑ": 0.98, "hole_masses_by_direction_mₑ": {"along a": 0.59, "along c": 0.77, "along b": 12}, "hole_density_of_states_mass_mₑ": 5.6, "effective_density_of_valence_states_at_300_K_per_cm3": 3.3e+20, "valence_top_at": "Γ", "distance_to_the_next_valence_band_of_its_spin_eV": 0.01}, "structure": {"cell": {"a": 6.17, "b": 14.222, "c": 5.572}, "sites": [["Ba", "4c", 0, 0.1028, 0.25], ["Mn", "4c", 0, 0.495, 0.25], ["O", "8e", 0.2911, 0, 0], ["At", "4c", 0, 0.7355, 0.25]], "relaxed_in": "r²SCAN+U+rVV10 (U = 1.7 eV on Mn)", "starting_structure": "a guess, made by putting other elements into another crystal's structure, with its cell estimated from like compounds, by learned potentials and a fit to DFT's volumes"}, "ground_state": {"method": "r²SCAN+U+rVV10", "program": "dft", "energy_above_hull_meV_per_atom": 6, "magnetic_order": "antiferromagnetic"}, "notes_on_the_results": {"notes": ["HSE06 puts the conduction bottom at Γ, so the electrons' masses may differ from these."]}, "run_times": {"this_property": ["r²SCAN+U+rVV10 single point with band energies, 7 runs (10 atoms, 160 k-points, spin-polarised): from 18 s (bands at 1 k-point) to 3.2 min (bands at 320 k-points) on 16 vCPUs, summing to 11 min.", "BoltzTraP2, band interpolation and Boltzmann transport (10 atoms, 8 bands, 819 irreducible k-points): 21 s on 4 vCPUs (AMD EPYC).", "Together these used 3.0 vCPU-hours."]}}